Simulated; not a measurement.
{"formula": "YbFe2", "space_group": "Fd-3m", "property": "altermagnetism and spin splitting", "method": {"name": "r²SCAN", "program": "dft", "known_error": "Its classing of a given order agreed with a second analysis for all 137 antiferromagnets in our tests, so it is as sure as the calculated order and structure."}, "notes": ["The values leave out spin–orbit coupling.", "The remaining notes are on the crystal's structure and ground state.", "A real form can lie above another if it is made at high pressure or temperature. DFT can also misrank two forms, as r²SCAN puts rutile above anatase, and hcp Co above bcc.", "r²SCAN binds trivalent Yb too weakly, by about 0.6 eV for each Yb atom beyond its usual error, and divalent YbCl₂ by 0.4, in our tests against measurement. It also puts Yb's filled 4f levels too high, which narrows the gap of a compound of divalent Yb or closes it. r²SCAN puts the magnetic metals Cr, Fe and Co too low in energy beside many of their compounds, so one that has been made can seem unstable, most of all where that element is among its competing phases.", "r²SCAN can give a metal moments that are too large, or that the real one lacks, and can choose the wrong order."], "caution": "The crystal's structure or ground state is in some doubt; see the notes after the results.", "values": {"is_altermagnet": false, "largest_spin_moment_within_a_sphere_μB": 2.7, "best_other_order_less_best_altermagnet_meV_per_magnetic_atom": -198}, "structure": {"origin_choice": 2, "cell": {"a": 7.363}, "sites": [["Yb", "8a", 0.125, 0.125, 0.125], ["Fe", "16d", 0.5, 0.5, 0.5]], "relaxed_in": "r²SCAN", "starting_structure": "a calculated one from the Materials Project"}, "ground_state": {"method": "r²SCAN", "program": "dft", "energy_above_hull_meV_per_atom": 166, "magnetic_order": "antiferromagnetic"}, "notes_on_the_results": {"notes": ["In the calculated order, spins are opposed in 1/3 of the Fe–Fe pairs at 2.60 Å. The real crystal's pattern can be another.", "It isn't an altermagnet, since a translation takes one spin's atoms to the other's, which makes the two spins' bands the same at every k-point. Of the orders that were searched, the best altermagnet lies 198 meV per Fe higher. That compares the best order of each sort on the structure and k-points of the search's rougher runs, and so leaves out what each gains by relaxing.", "The remaining notes are on the crystal's structure and ground state.", "Another structure of this formula, one from the Materials Project in space group P6_3/mmc, lies 39 meV per atom below the crystal.", "In its magnetic order, a distortion strains the crystal by up to 1.1% and shifts atoms by up to 0.09 Å, which is averaged out in the structure that is given.", "Spin–orbit coupling takes the ground state's density of states at the Fermi level from 1.00 to 1.42 per eV per atom. So large a change may come from a sharp peak, and is then unreliable."]}}